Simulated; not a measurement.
{"formula": "Zr2AuAl2", "space_group": "C2/m", "property": "relaxed structure and formation energy", "method": {"name": "r²SCAN", "program": "our DFT code", "known_error": "On alloys and other crystals with few anions or none in our tests, it missed measured formation enthalpies by 0.05 eV per atom and volumes by 1.5% on average. Its competing phases and elements may have used any of our builds. Put on one zero, their energies agreed within 0.13 meV per atom in nine of ten, but about one magnetic run in fifty ended in another state."}, "notes": ["A learned potential took the relaxation's first steps, and DFT finished it. No distortion of lower symmetry was looked for, except any that an order of spins or orbitals brings, so the crystal may be unstable against one.", "The values with spin–orbit coupling rest on a further run, with no atom moved. All the others leave it out. In our tests on six compounds, our DFT code and VASP differed by 0.01 eV per atom on average in the coupling's effect on the formation energy.", "The hull is built from a list of measured and predicted phases of these elements, in the same method. Most of those were relaxed by a learned potential and then loosely by DFT, which in a few left the potential's cell as it was.", "In our tests the cohesive energies of 22 transition metals missed by 0.4 eV per atom on average, and a compound carries its elements' errors in proportion.", "The states at the Fermi level are averaged over about 0.1 eV.", "A label such as Zr1 counts that element's sites, in the structure's order.", "The formation energy is relative to ω-Zr (lower in r²SCAN than its usual form), fcc Au and fcc Al."], "structure": {"cell": {"a": 10.306, "b": 4.2, "c": 9.914, "beta": 116.74}, "sites": [["Zr", "4i", 0.0067, 0, 0.1823], ["Zr", "4i", 0.1796, 0, 0.5973], ["Au", "4i", 0.2832, 0, 0.1613], ["Al", "4i", 0.359, 0, 0.9401], ["Al", "4i", 0.4676, 0, 0.6133]], "relaxed_in": "r²SCAN", "before_relaxation": {"source": "a calculated one from the Alexandria database", "space_group": "C2/m", "cell": {"a": 10.367, "b": 4.218, "c": 9.932, "beta": 116.75}, "sites": [["Zr", "4i", 0.0071, 0, 0.1831], ["Zr", "4i", 0.1793, 0, 0.5968], ["Au", "4i", 0.2838, 0, 0.1606], ["Al", "4i", 0.3605, 0, 0.939], ["Al", "4i", 0.4659, 0, 0.6125]]}}, "values": {"formation_energy_eV_per_atom": -0.612, "energy_above_hull_meV_per_atom": 33, "cohesive_energy_eV_per_atom": 5.01, "band_gap_eV": 0.0, "states_at_fermi_level_per_eV_per_atom": 0.42, "unenhanced_sommerfeld_coefficient_mJ_per_K2_per_mol_of_atoms": 0.98, "density_g_per_cm3": 7.51, "volume_Å3_per_atom": 19.16, "magnetic_order": "none", "formation_energy_with_spin_orbit_eV_per_atom": -0.635, "band_gap_with_spin_orbit_eV": 0.0, "states_at_fermi_level_with_spin_orbit_per_eV_per_atom": 0.42, "dimensions_of_bonding": 3, "is_polar": false, "nearest_neighbours_Å": {"Au–Al": 2.5, "Zr–Al": 2.85}, "neighbours": {"Zr1": "7 Al at 2.85 to 3.40 Å, 4 Au (1 at 2.95, 2 at 3.05 and 1 at 3.37 Å) and 5 Zr at 3.50 to 3.68 Å", "Zr2": "6 Al at 2.87 to 3.09 Å, 2 Au at 3.07 Å and 7 Zr at 3.32 to 3.68 Å", "Au": "4 Al (2 at 2.50, 1 at 2.53 and 1 at 2.64 Å) and 6 Zr at 2.95 to 3.37 Å", "Al1": "3 Au (2 at 2.50 and 1 at 2.64 Å), 1 Al at 2.60 Å and 5 Zr (2 at 3.03 and 3 at 3.05 Å)", "Al2": "1 Au at 2.53 Å, 1 Al at 2.62 Å and 7 Zr at 2.85 to 3.09 Å"}, "shortest_distances_of_other_pairs_Å": {"Au–Au": 3.63}, "lowest_mixture_of_other_formulas": [{"formula": "Zr2AuAl3", "space_group": "R-3m", "share_of_atoms": 0.686, "formation_energy_eV_per_atom": -0.683, "structure_is_by_analogy": true}, {"formula": "Zr4AuAl2", "space_group": "Cmmm", "share_of_atoms": 0.2, "formation_energy_eV_per_atom": -0.539, "structure_is_from": "our own calculations"}, {"formula": "ZrAu", "space_group": "P4/nmm", "share_of_atoms": 0.114, "formation_energy_eV_per_atom": -0.599, "structure_is_by_analogy": true}], "energy_above_that_mixture_meV_per_atom": 33}, "notes_on_the_results": {"notes": ["Another structure of this formula, one from OQMD in space group P4/mbm, lies 26 meV per atom below the crystal. That structure has a formation energy of −0.638 eV per atom and 18.8 Å³ per atom, and is listed with 10 atoms in its primitive cell. On its own mesh of k-points, that structure's gap is zero in r²SCAN.", "No lower state came from starting with parallel spins."]}, "run_times": {"relaxation_and_ground_state": ["The learned potential PET-MAD, first guess at the structure, which DFT may not use (10 atoms): 11 s on 4 vCPUs (Intel Xeon).", "Our DFT code, r²SCAN single point, 2 runs (10 atoms): 11 s (196 k-points, light settings) and 14 s (64 k-points, spin-polarised) on 4 vCPUs (AMD EPYC).", "Our DFT code, r²SCAN single point, 3 runs (10 atoms): from 6 s (196 k-points, spin-polarised, light settings) to 10 s (480 k-points) on 16 vCPUs (AMD EPYC), summing to 24 s.", "Our DFT code, r²SCAN relaxation (10 atoms, 240 k-points, 6 steps): 14 s on 16 vCPUs (Intel Xeon).", "Our DFT code, r²SCAN single point with band energies (10 atoms, 240 k-points, bands at 318 k-points): 9 s on 16 vCPUs (AMD EPYC).", "Our DFT code, r²SCAN single point with density of states (10 atoms, 135 k-points, 1,080-point k-mesh for the density of states): 9 s on 16 vCPUs (AMD EPYC).", "Our DFT code, r²SCAN+SOC single point with density of states (10 atoms, 135 k-points, 1,080-point k-mesh for the density of states): 44 s on 16 vCPUs (Intel Xeon).", "Together these used 29 vCPU-minutes."]}}